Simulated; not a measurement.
{"formula": "MoCrMnGa", "space_group": "F-43m", "property": "plasma frequency and Fermi velocity", "method": {"name": "r²SCAN", "program": "The DFT code and BoltzTraP2 26.3.1", "known_error": "In our tests on 28 metals, its plasma frequencies missed the measured ones by 13% in the median and were mostly too high, most of all in the magnets Fe and FeSn, at 1.7 and 2.6 times the measured."}, "notes": ["BoltzTraP2 interpolated the bands from 120 irreducible k-points. The sums over the Fermi surface are at 300 K, without spin–orbit coupling. The plasma frequency is Drude's, unscreened. All electrons are taken to have one mean free path λ, which isn't calculated. Correlations that make electrons heavier are left out.", "These are the figures of the magnetic order that is given, and can change much with that order.", "The remaining notes are on the crystal's structure and ground state.", "r²SCAN puts the magnetic metals Cr, Fe and Co too low in energy beside many of their compounds, so one that has been made can seem unstable, most of all where that element is among its competing phases.", "r²SCAN can give a metal moments that are too large, or that the real one lacks, and can choose the wrong order."], "values": {"plasma_frequency_eV": 3.73, "rms_fermi_velocity_1e5_m_per_s": 2.92, "resistivity_times_mean_free_path_1e-16_ohm_m2": 12.1, "spin_polarisation_of_current_percent": -37}, "structure": {"cell": {"a": 6.136}, "sites": [["Mo", "4a", 0, 0, 0], ["Cr", "4c", 0.25, 0.25, 0.25], ["Mn", "4d", 0.75, 0.75, 0.75], ["Ga", "4b", 0.5, 0.5, 0.5]], "relaxed_in": "r²SCAN", "starting_structure": "a calculated one from the Open Quantum Materials Database"}, "ground_state": {"method": "r²SCAN", "program": "dft", "energy_above_hull_meV_per_atom": 176, "magnetic_order": "ferrimagnetic"}, "notes_on_the_results": {"notes": ["The mean plasma frequency is 2.10 eV for the majority spin and 3.09 eV for the minority spin, which add in squares. In these sums the two spins have 0.67 and 0.23 states per eV and atom, with root-mean-square velocities of 1.90 and 4.74 × 10⁵ m/s. With one relaxation time, the current's spin polarisation is 37%, in favour of the minority spin."]}, "run_times": {"this_property": ["r²SCAN single point with band energies, 2 runs (4 atoms, 16×16×16 k-mesh, spin-polarised): 26 s (bands at 56 k-points) and 30 s (bands at 120 k-points) on 4 vCPUs (Intel Xeon).", "r²SCAN single point with band energies (4 atoms, 16×16×16 k-mesh, bands at 320 k-points, spin-polarised): 9 s on 16 vCPUs (AMD EPYC).", "BoltzTraP2, band interpolation and Boltzmann transport, 2 runs (4 atoms, 7 bands): 7 s (56 irreducible k-points) and 8 s (120 irreducible k-points) on 4 vCPUs (AMD EPYC).", "Together these used 7.1 vCPU-minutes."]}}